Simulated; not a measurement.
{"formula": "Cs2RbLaF6", "space_group": "P2_1/c", "property": "Bader charges", "method": {"name": "r²SCAN, with Bader's analysis of the density", "program": "our DFT code", "known_error": "In our tests on over 100 crystals, our DFT code's and VASP's mean charges of an element differed by 0.01 e in the median, and by about 0.3 e at most, in perchlorates, where our DFT code's match a calculation with all the electrons."}, "notes": ["A Bader charge is not an oxidation state: in a salt it's usually smaller, and in an alloy it also counts how the atoms share the space.", "Our own script averages the atoms' charges, and gives any maximum of the density on a bond between two like atoms of a non-metal or metalloid to those atoms.", "The remaining notes are on the crystal's structure and ground state.", "The gap of a halide in r²SCAN is typically 25 to 35% too narrow, by our tests."], "values": {"mean_charges_e": {"Cs": 0.92, "Rb": 0.9, "La": 2.31, "F": -0.84}, "mean_basin_volumes_Å3": {"Cs": 38.2, "Rb": 26.3, "La": 19.0, "F": 19.3}}, "structure": {"cell": {"a": 6.924, "b": 7.071, "c": 11.96, "beta": 125}, "sites": [["Cs", "4e", 0.2354, 0.0416, 0.7484], ["Rb", "2a", 0, 0, 0], ["La", "2d", 0.5, 0, 0.5], ["F", "4e", 0.1892, 0.1892, 0.4572], ["F", "4e", 0.2583, 0.7361, 0.4446], ["F", "4e", 0.3645, 0.039, 0.2726]], "relaxed_in": "r²SCAN", "starting_structure": "a calculated one from the Alexandria database"}, "ground_state": {"method": "r²SCAN", "program": "our DFT code", "energy_above_hull_meV_per_atom": 23, "magnetic_order": "none"}, "run_times": {"this_property": ["Our DFT code, r²SCAN single point with Bader charges (20 atoms, 90 k-points): 18 s on 16 vCPUs (Intel Xeon)."]}}